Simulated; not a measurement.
{"formula": "Rb2U2S5", "space_group": "Cmce", "property": "Bader charges", "method": {"name": "r²SCAN+rVV10, with Bader's analysis of the density", "program": "our DFT code", "known_error": "In our tests on over 100 crystals, our DFT code's and VASP's mean charges of an element differed by 0.01 e in the median, and by about 0.3 e at most, in perchlorates, where our DFT code's match a calculation with all the electrons."}, "notes": ["A Bader charge is not an oxidation state: in a salt it's usually smaller, and in an alloy it also counts how the atoms share the space.", "Our own script averages the atoms' charges, and gives any maximum of the density on a bond between two like atoms of a non-metal or metalloid to those atoms.", "The values leave out spin–orbit coupling.", "The remaining notes are on the crystal's structure and ground state.", "A partly filled 5f shell has several states in r²SCAN, and a calculation can end in one that is up to 0.1 eV per atom above the lowest, with another gap and another ranking of the magnetic orders.", "The ground state's moments on uranium are the spins alone, without the orbital moments that spin–orbit coupling brings. The real moments on uranium, and their order, may be quite different, or they may vanish.", "r²SCAN puts the filled 5f levels of uranium too high and the empty ones too low, so the real gap may be much wider than r²SCAN's.", "With spin–orbit coupling a gap in r²SCAN+rVV10 is usually too narrow, so it needn't be nearer the real one than the gap without.", "r²SCAN+rVV10 can choose the wrong magnetic order, or give one to a crystal that really has none."], "caution": "The crystal's structure or ground state is in some doubt; see the notes after the results.", "structure": {"cell": {"a": 15.843, "b": 7.669, "c": 7.678}, "sites": [["Rb", "8d", 0.2076, 0, 0], ["U", "8f", 0, 0.1637, 0.3366], ["S", "4a", 0, 0, 0], ["S", "16g", 0.1079, 0.1441, 0.644]], "relaxed_in": "r²SCAN+rVV10", "starting_structure": "a calculated one from the Alexandria database"}, "values": {"mean_charges_e": {"Rb": 0.81, "U": 2.09, "S": -1.16}, "mean_basin_volumes_Å3": {"Rb": 27.4, "U": 18.9, "S": 28.1}}, "ground_state": {"method": "r²SCAN+rVV10", "program": "our DFT code", "energy_above_hull_meV_per_atom": 0, "magnetic_order": "antiferromagnetic"}, "notes_on_the_results": {"notes": ["The remaining notes are on the crystal's structure and ground state.", "Against the structure on which the magnetic orders were first compared, the lowest one's relaxation strains the crystal by up to 1.2% and shifts atoms by up to 0.09 Å.", "The ground state's band edges weren't searched for again with spin–orbit coupling, so its gap with that may be too wide."]}, "run_times": {"this_property": ["Our DFT code, r²SCAN+rVV10 single point with Bader charges (36 atoms, 128 k-points, spin-polarised): 4.6 min on 16 vCPUs (AMD EPYC)."]}}